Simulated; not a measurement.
{"formula": "Ge5Si11", "space_group": "P1", "property": "Seebeck coefficient against doping and temperature", "of": {"carriers": "electrons"}, "method": {"name": "Boltzmann equation at a constant relaxation time, on r²SCAN's bands with spin–orbit coupling", "program": "The DFT code and BoltzTraP2 26.3.1", "known_error": "In our tests on 18 doped crystals with gaps under 1 eV in r²SCAN, it missed 76 measured coefficients by 24 μV/K in the median, and nine in ten by under 100. Our checks add no k-points between the lines that a note describes, so a value can occasionally be off by several times what they show, above all where many bands cross near an edge, as in a supercell."}, "notes": ["Each mass is that of one parabolic band with as many electrons and the same conductivity or Seebeck coefficient. Those are of the electrons alone, and count the undoped crystal's own among them.", "The values without an axis are for grains of all orientations side by side. In so low a symmetry the axes are the conductivity's principal ones, which are found anew at each doping and temperature.", "While one sign of carrier conducts, the coefficient depends on how the relaxation time changes with energy, and not on its length. The second set of values has scattering in proportion to the density of states, which in doped crystals missed measurements by more, nearly always falling short, and sometimes had the wrong sign.", "The highest power factor is sought among the dopings of 10¹⁷ to 10²¹ per cm³ that give the coefficient the carriers' own sign, and leave the Fermi level within 0.5 eV of the gap.", "Doping only moves the Fermi level in the static crystal's bands, which is crude at 10²¹ per cm³. Phonon drag and polarons are left out, and whether the crystal can be so doped or so heated isn't calculated."], "caution": "Some of these results are doubtful; see the notes after them.", "values": {"net_doping_per_cm3": [1e+18, 1e+19, 1e+20, 1e+21], "seebeck_coefficient_microvolt_per_K": {"300 K": [-506, -310, -131, -39], "600 K": [-589, -399, -209, -74], "900 K": [-187, -432, -262, -104]}, "seebeck_coefficient_with_scattering_by_density_of_states_microvolt_per_K": {"300 K": [-457, -262, -89, -19], "600 K": [-530, -343, -155, -38], "900 K": [-52, -363, -203, -60]}, "seebeck_coefficient_by_axis_microvolt_per_K": {"best conducting": {"300 K": [-507, -311, -135, -39], "600 K": [-594, -403, -214, -74], "900 K": [-195, -437, -266, -103]}, "second": {"300 K": [-506, -310, -133, -36], "600 K": [-593, -402, -212, -68], "900 K": [-215, -434, -262, -97]}, "third": {"300 K": [-504, -308, -125, -45], "600 K": [-580, -390, -200, -82], "900 K": [-147, -424, -258, -114]}}, "conductivity_over_relaxation_time_1e18_per_ohm_m_s": {"300 K": [0.098, 0.97, 9.2, 61], "600 K": [0.086, 0.85, 8.1, 60], "900 K": [0.22, 0.77, 7.2, 58]}, "conductivity_over_relaxation_time_by_axis_1e18_per_ohm_m_s": {"best conducting": {"300 K": [0.1, 1.0, 9.5, 69], "600 K": [0.09, 0.89, 8.6, 67], "900 K": [0.23, 0.83, 7.8, 64]}, "second": {"300 K": [0.098, 0.97, 9.3, 65], "600 K": [0.087, 0.86, 8.3, 62], "900 K": [0.22, 0.79, 7.4, 59]}, "third": {"300 K": [0.095, 0.94, 8.8, 48], "600 K": [0.079, 0.78, 7.3, 50], "900 K": [0.2, 0.69, 6.4, 50]}}, "undoped_seebeck_coefficient_microvolt_per_K": {"600 K": null, "900 K": -4}, "undoped_seebeck_coefficient_with_scattering_by_density_of_states_microvolt_per_K": {"600 K": 150, "900 K": 111}, "undoped_seebeck_coefficient_by_axis_microvolt_per_K": {"best conducting": {"600 K": -35, "900 K": -9}, "second": {"600 K": null, "900 K": null}, "third": {"600 K": null, "900 K": 36}}, "undoped_conductivity_over_relaxation_time_1e18_per_ohm_m_s": {"600 K": 0.011, "900 K": 0.2}, "undoped_conductivity_over_relaxation_time_by_axis_1e18_per_ohm_m_s": {"best conducting": {"600 K": 0.012, "900 K": 0.22}, "second": {"600 K": 0.011, "900 K": 0.2}, "third": {"600 K": 0.01, "900 K": 0.2}}, "undoped_carriers_of_each_sign_per_cm3": {"600 K": 6.7e+16, "900 K": 1.4e+18}, "fermi_level_above_the_conduction_band_bottom_eV": {"300 K": [-0.09, -0.03, 0.06, 0.27], "600 K": [-0.23, -0.11, 0.02, 0.26], "900 K": [-0.35, -0.22, -0.03, 0.24]}, "conductivity_mass_in_electron_masses": {"300 K": [0.29, 0.29, 0.31, 0.46], "600 K": [0.33, 0.33, 0.35, 0.47], "900 K": [0.38, 0.38, 0.39, 0.49]}, "seebeck_mass_in_electron_masses": {"300 K": [1.1, 1.1, 1.1, 1.3], "600 K": [1.1, 1.1, 1.1, 1.3], "900 K": [1.2, 1.2, 1.2, 1.3]}, "highest_power_factor_over_relaxation_time_1e10_W_per_m_K2_s": {"300 K": 16, "600 K": 39, "900 K": 67}, "doping_at_that_power_factor_per_cm3": {"300 K": 8e+19, "600 K": 2e+20, "900 K": 5e+20}, "seebeck_coefficient_at_that_power_factor_microvolt_per_K": {"300 K": -150, "600 K": -146, "900 K": -144}, "gap_of_these_bands_eV": 0.7}, "structure": {"cell": {"a": 6.746, "b": 10.303, "c": 10.304, "alpha": 81.78, "beta": 83.73, "gamma": 70.9}, "sites": [["Ge", "1a", 0, 0, 0], ["Ge", "1a", 0.0012, 0.2508, 0.2502], ["Ge", "1a", 0.0026, 0.8747, 0.3741], ["Ge", "1a", 0.3693, 0.6746, 0.7389], ["Ge", "1a", 0.3714, 0.4253, 0.4812], ["Ge", "1a", 0.3719, 0.0438, 0.6136], ["Ge", "1a", 0.4946, 0.4347, 0.6924], ["Ge", "1a", 0.5025, 0.1852, 0.4356], ["Ge", "1a", 0.8723, 0.7317, 0.5513], ["Ge", "1a", 0.8784, 0.3564, 0.674], ["Si", "1a", 0.0007, 0.6251, 0.1264], ["Si", "1a", 0.0001, 0.375, 0.8794], ["Si", "1a", 0.3711, 0.2931, 0.8656], ["Si", "1a", 0.3738, 0.547, 0.1103], ["Si", "1a", 0.3793, 0.17, 0.2312], ["Si", "1a", 0.3799, 0.7965, 0.3584], ["Si", "1a", 0.379, 0.9192, 0.9876], ["Si", "1a", 0.4967, 0.8105, 0.562], ["Si", "1a", 0.4994, 0.3132, 0.0637], ["Si", "1a", 0.4984, 0.0608, 0.8182], ["Si", "1a", 0.5018, 0.9369, 0.188], ["Si", "1a", 0.502, 0.5654, 0.3093], ["Si", "1a", 0.5016, 0.6868, 0.9424], ["Si", "1a", 0.8707, 0.2367, 0.0467], ["Si", "1a", 0.8692, 0.9836, 0.7971], ["Si", "1a", 0.8729, 0.8577, 0.1716], ["Si", "1a", 0.8732, 0.4874, 0.2966], ["Si", "1a", 0.874, 0.608, 0.9261], ["Si", "1a", 0.878, 0.1089, 0.4239], ["Si", "1a", 0.9922, 0.7503, 0.7564], ["Si", "1a", 0.9958, 0.4991, 0.4983], ["Si", "1a", 0.9956, 0.1209, 0.6269]], "relaxed_in": "r²SCAN", "starting_structure": "a calculated one from the Open Quantum Materials Database"}, "ground_state": {"method": "r²SCAN", "program": "dft", "energy_above_hull_meV_per_atom": 7, "magnetic_order": "none"}, "notes_on_the_results": {"notes": ["The undoped crystal's own electrons and holes change the coefficient by 10 μV/K or more up to 10¹⁹ per cm³ at 900 K, and the second set's often at heavier doping and lower temperature too. Those values hang on the gap, and on giving electrons and holes the same relaxation time. r²SCAN usually makes a gap too narrow. HSE06 gives these bands a gap of 1.03 eV.", "The bands have a gap of 0.70 eV, against a gap of 0.74 eV without spin–orbit coupling.", "Within 0.3 eV of their bottom, the conduction bands have minima at a point near k = (0.42, 0.17, −0.17) (2 valleys), at a point near k = (−0.17, 0.25, 0.42) (2 valleys), at a point near k = (0.42, 0.58, −0.25) (2 valleys), at the zone-boundary point k = (0.5, 0.5, 0.5) (one valley, 0.17 eV higher) and further off at other points. Here k is in the reciprocal axes of the conventional cell. Valleys with a barrier of under 15 meV between them count as one. Where two bands cross, the interpolation can make the crossing look like a valley.", "The sums count the calculated bands' states within 1.2 eV of the band edges, with BoltzTraP2's limit on the Fermi function's argument (fd._FD_XMAX) set to 60. For the second set, our script finds the mean squared velocity at each energy in bins of 0.005 meV, on up to eight randomly shifted k-meshes.", "BoltzTraP2 interpolated the bands from 1,624 k-points that symmetry leaves distinct, and misses further points near the edges by about 5 meV. The crystal's lattice planes lie up to 10.2 Å apart, so each k-point near a band edge was put on a line of 12 across the zone, at right angles to those planes. As a check, the sums were repeated with lines of half as many, and with a Fourier series that is smoother from one line to the next, each time with other random shifts. That changes the given tables of Seebeck coefficients and conductivities by 4% or less, with a coefficient's size taken as at least 86 μV/K and at most 500. Any that it changes by over 5%, or doesn't give, is null, as is an axis's coefficient wherever its conductivity is. So is any mass or power factor that rests on one, or itself changes by over 10%, or whose best doping isn't settled.", "The undoped values hang on the gap, and the coefficient above all on the assumption that electrons and holes have the same relaxation time. At 900 K the two sets disagree even in its sign, so the bands alone don't settle it. At 600 K they hold only for a perfect crystal, since a real one's defects can outnumber so few carriers. At 300 K so few carriers cross the gap that they aren't given.", "The remaining notes are on the crystal's structure and ground state.", "At its size, the gap in r²SCAN is typically 20 to 40% too narrow, by our tests, and can be under half the real one."]}, "run_times": {"this_property": ["r²SCAN+SOC single point with band energies, 5 runs (32 atoms, 32 k-points): from 2.0 min (bands at 38 k-points) to 5.8 min (bands at 142 k-points) on 16 vCPUs (AMD EPYC), summing to 22 min.", "r²SCAN+SOC single point with band energies, 7 runs (32 atoms, 32 k-points): from 4.8 min (bands at 155 k-points) to 20 min (bands at 154 k-points) on 16 vCPUs (Intel Xeon), summing to 79 min.", "BoltzTraP2, band interpolation and Boltzmann transport, 3 runs (32 atoms, 30 bands): from 26 s (1,624 irreducible k-points) to 37 s (1,438 irreducible k-points) on 4 vCPUs, summing to 99 s.", "BoltzTraP2, band interpolation and search for valleys (32 atoms, 30 bands, 550 irreducible k-points): 6 s on 4 vCPUs (AMD EPYC).", "Together these used 27 vCPU-hours."]}}